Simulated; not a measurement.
{"property": "capture of carriers at a defect's level", "host": "4H-SiC", "formula": "SiC", "space_group": "P6_3mc", "defect": "vanadium (V, which isn't a vacancy) on a site of Si next to a vacancy of Si", "symbol": "V_Si–v_Si", "level": "(-2/-3)", "lies_on": "the hexagonal site of Si and the quasi-cubic site of Si", "series": ["Capture at the levels of V_Si–v_Si in 4H-SiC", "Capture at the (-2/-3) level of V_Si in 4H-SiC, alone and with a neighbouring defect", "Capture at the (-2/-3) level of v_Si in 4H-SiC, alone and with a neighbouring defect"], "method": "Every value is calculated by DFT, and not measured, in our plane-wave PAW DFT code. Each is under its method's name: the screened hybrid HSE06; DD-r²SCAN, which is r²SCAN with a share of 1/ε∞ = 0.151 of unscreened exact exchange; the middle-range hybrid HISS; or plain r²SCAN, whose gap is too narrow. The cell has 160 sites, on r²SCAN's lattice, with a shifted 2×2×2 k-mesh and smooth cutoffs centred on 390 eV (HSE06, DD-r²SCAN, HISS and r²SCAN). Each charge's start came from a search of many sites, shapes and spins in r²SCAN and HSE06, on an earlier build. HSE06 relaxed those starts. To find two states that a downhill path joins, one charge's structure is then given the other charge and relaxed. Each method relaxed both states at those spins, and followed each along the line through the minima, with closed shells kept unpolarised. Lower electronic states were searched for at both minima's structures, and not at the other points. The points take a looser SCF tolerance than the default, which moved a test's energy by under 0.2 meV. Where the carrier leaves its orbital on the defect, the difference of the two curves is extended as a straight line. Levels have Kumagai and Oba's correction (Phys. Rev. B 89, 195205), and count from that method's own band edges. The ions beyond the cell are added, as a second vibration that a point charge displaces, to the relaxation energies, Huang–Rhys factors, light, barriers and cross-sections. Cross-sections follow Alkauskas, Yan and Van de Walle (Phys. Rev. B 90, 075202), on each method's anharmonic curves. All take HSE06's electron–phonon coupling with the bands within 26 meV of the edge, uncorrected for the cell's charge, and a point charge's Sommerfeld factor at HSE06's harmonic mean mass. That analysis is by our own code. There is no spin–orbit coupling, dispersion term, vibrational entropy or narrowing of the gap by vibrations.", "lab_check": {"result": "This kind missed most of the marks that were set before it was compared with measurements. Only its levels passed. The figures are HSE06's, mostly for Si, Ge and GaN, and no gate oxide or silicon nitride was checked.", "levels": "Passed in HSE06 and DD-r²SCAN, and missed in the other two. 55 of 57 were found, and missed by 0.13 eV on average (10% of the gap), and by up to 0.67. DD-r²SCAN's missed by 0.13, HISS's by 0.18 and r²SCAN's by 0.28. Differences within a host missed by 0.14 eV, which is 90% of their mean size, though those over 0.2 eV had the right sign in 93% of pairs. The only three in oxides (Ga₂O₃ and ZnO) were all about 0.4 eV too shallow (34 to 71% of their depth). HSE06's gaps of GaN and AlN are 8% too narrow, and the other hybrids' 5 to 16% too wide. Oxides' gaps may be further off.", "relaxation_energies": "Missed. 20 were too large by 0.17 eV on average (53% of the measured mean), as an offset and not a factor, and the other hybrids' were larger still. In GaN about 0.07 eV of that comes from how the measured ones are defined. Changes within a host were good to 28%, and those over 0.1 eV had the right sign in 96% of pairs. Ten phonon energies were 37% too low, largely as they leave out the ions beyond the cell.", "light": "Missed. All 16 energies were too low, by 0.45 eV on average (17%; DD-r²SCAN's missed by 12% and HISS's by 11%) and by up to 1.3 in ZnO, though changes over 0.2 eV within a host all had the right sign. Ten widths in GaN were within 11% on average, but their order was unreliable.", "cross_sections": "Missed badly. 30 of 44 got a value. The 16 that release under three times their relaxation energy were off by a median factor of 10, and by up to 10⁵. The other 14 were off by a median factor of about 6,000, and by up to 10¹⁰ or more, nearly all too low, as were all 7 at attractive centres.", "barriers": "Missed. The cross-sections' own had a value for only 11, which missed by 0.02 eV on average, or as much as their size. Of the 16 classical barriers on the curves, 8 were under 0.1 eV, and the rest were 0.12 to 2.3 eV. So a high barrier or a small cross-section here doesn't show that the real capture is slow."}, "known_error": "A random sample, of 69 levels of 25 defects, was repeated in HSE06 in a cell about twice as large, at one k-point. In gaps over 2 eV the levels moved by 0.3% of the gap on average, the relaxation energies by 1.5% of their mean and the barriers by 5% of theirs. In narrower gaps those were 1.3%, 7% and 27%, the last mostly in a few cases. Cross-sections typically moved under twofold, but at worst by over 10⁵ (in Ge). By the later, fuller set of those repeats, about one in nine distances between the minima, and one in seven Huang–Rhys factors, moved by 10% or more. Searching 26 crossings in all coordinates changed their barriers by about 20% of their mean, and lowered 5 by over 0.1 eV. In a small cell, VASP's HSE06 repeated 172 sums of the two relaxation energies to 0.3% of their mean in the wider gaps, and to 0.5% in the narrower. In one more it ended in another electronic state, and was 55% higher. A barrier that rests on an extended curve is rough. Searching 61 defects again, with three times the random moves, found a lower state at 7 of their 183 stable charges (4%).", "definitions": "Q is the mass-weighted distance along the straight line from the higher charge's minimum (x = 0) to the lower's (x = 1). A charge's relaxation energy is its energy at the other's structure above its own minimum. Its phonon energy is from the cell's curvature along Q about that minimum, and its Huang–Rhys factor counts the phonons in its relaxation. A barrier on the curves is the least classical energy at which the two states meet, with the carrier at its band's edge. Tunnelling or a crossing off the line can make a real activation energy far lower, and a repulsive centre's field adds to it. Marcus's is (released − λ)²/4λ, for the mean relaxation energy λ, where the two are within twofold. A capture is inverted if it releases more than the final charge's relaxation energy. Light's energies are vertical ones, between the level and that band's edge. They're given where they lie in the gap and both charges keep the carrier on the defect, and don't show that it glows. A width is at half height, for a Gaussian. It takes one vibration along the line for all those in the cell, and so is narrower than they would give wherever soft and stiff ones both take part. A cross-section is for direct capture by many phonons alone, into one final structure, and is the coefficient over √(3kT/m), with the density-of-states mass. It leaves out capture through excited or hydrogen-like states, other vibrations, Auger capture and light, so a real one can be far larger. The carrier is taken to be in its band, though many oxides trap holes by themselves. A host's atom between the sites, with an empty site beside it, has sometimes just swung aside by about 1 Å, with its bonds whole. A small v is a vacancy.", "notes_with_values_in_HSE06_unless_they_name_another_method": ["Some of these results are doubtful; see the notes after them."], "band_gap_eV": {"HSE06": 3.14, "DD-r²SCAN": 3.5, "HISS": 3.68, "r²SCAN": 2.61}, "level_above_valence_band_eV": {"HSE06": 2.66, "DD-r²SCAN": 2.76, "HISS": 2.73, "r²SCAN": 2.47}, "distance_between_the_minima_u½Å": {"HSE06": 0.97, "DD-r²SCAN": 1.02, "HISS": 0.81, "r²SCAN": 1.05}, "longest_move_of_an_atom_Å": {"HSE06": 0.11, "DD-r²SCAN": 0.11, "HISS": 0.08, "r²SCAN": 0.11}, "part_of_each_relaxation_energy_from_ions_beyond_the_cell_eV": 0.09, "states": [{"charge": -2, "net_spin_μB": 1, "structure_in_HSE06": "One V lies on a 4-fold site of Si, with 4 C at 1.76 to 2.08 Å. A 4-fold site of Si is empty, 2.88 Å from the V.", "relaxation_energy_eV": {"HSE06": 0.36, "DD-r²SCAN": 0.37, "HISS": 0.36, "r²SCAN": 0.32}, "phonon_energy_meV": {"HSE06": 51, "DD-r²SCAN": 49, "HISS": 60, "r²SCAN": 43}, "Huang_Rhys_factor": {"HSE06": 6.1, "DD-r²SCAN": 6.4, "HISS": 5.3, "r²SCAN": 6.1}}, {"charge": -3, "net_spin_μB": 0, "structure_in_HSE06": "One V lies 0.31 Å from a 4-fold site of Si, with 4 C at 1.79 to 2.18 Å. A 4-fold site of Si is empty, 2.78 Å from the V.", "relaxation_energy_eV": {"HSE06": 0.37, "DD-r²SCAN": 0.38, "HISS": 0.36, "r²SCAN": 0.26}, "phonon_energy_meV": {"HSE06": 49, "DD-r²SCAN": 48, "HISS": 59, "r²SCAN": 41}, "Huang_Rhys_factor": {"HSE06": 6.5, "DD-r²SCAN": 6.9, "HISS": 5.4, "r²SCAN": 4.8}}], "electron_capture": {"reaction": "V_Si–v_Si(-2) + e⁻ → V_Si–v_Si(-3)", "centre": "repulsive", "energy_released_eV": {"HSE06": 0.48, "DD-r²SCAN": 0.74, "HISS": 0.95, "r²SCAN": 0.14}, "barrier_on_the_curves_eV": {"HSE06": 0.01, "DD-r²SCAN": 0.09, "r²SCAN": 0.02}, "Marcus's_barrier_eV": {"HSE06": 0.01, "DD-r²SCAN": 0.09, "HISS": 0.24, "r²SCAN": 0.02}, "emitted_light_eV": {"HSE06": 0.11, "DD-r²SCAN": 0.36, "HISS": 0.58}, "its_width_at_0_K_eV": {"HISS": 0.39}, "absorbed_light_that_frees_the_carrier_eV": {"HSE06": 0.85, "DD-r²SCAN": 1.11, "HISS": 1.31, "r²SCAN": 0.46}, "direct_multiphonon_cross_section_at_300_K_cm²": {"HSE06": 3.9e-20, "DD-r²SCAN": 1.1e-20, "HISS": 9.6e-22, "r²SCAN": 4.7e-20}, "its_range_among_the_hybrids_in_decades": 1.6, "in_HSE06": {"coupling_eV_per_u½Å": 0.0083, "coupling_taken_at": "V_Si–v_Si(-3)", "Sommerfeld_factor_at_300_K": 0.00034, "coefficient_at_300_K_cm³_per_s": 7.6e-13, "cross_section_cm²": {"150 K": 3.4e-21, "450 K": 1.1e-19}, "its_activation_energy_near_300_K_eV": 0.08}}, "hole_capture": {"reaction": "V_Si–v_Si(-3) + h⁺ → V_Si–v_Si(-2)", "centre": "attractive", "energy_released_eV": {"HSE06": 2.66, "DD-r²SCAN": 2.76, "HISS": 2.73, "r²SCAN": 2.47}, "barrier_rests_on_an_extended_curve_in": "HSE06, DD-r²SCAN, HISS and r²SCAN", "barrier_on_the_curves_eV": {"HSE06": "over 2.5", "DD-r²SCAN": "over 2.5", "HISS": "over 2.5", "r²SCAN": "over 2.5"}, "Marcus's_barrier_eV": {"HSE06": "over 2.5", "DD-r²SCAN": "over 2.5", "HISS": "over 2.5", "r²SCAN": "over 2.5"}, "emitted_light_eV": {"HSE06": 2.29, "DD-r²SCAN": 2.39, "HISS": 2.37, "r²SCAN": 2.14}, "its_width_at_0_K_eV": {"HSE06": 0.36, "DD-r²SCAN": 0.35, "HISS": 0.38, "r²SCAN": 0.34}, "absorbed_light_that_frees_the_carrier_eV": {"HSE06": 3.03, "DD-r²SCAN": 3.14, "HISS": 3.1}, "doubts_on_the_cross_section": "In HSE06 the capture releases over three times its relaxation energy, where one vibration gives far too little, and other routes usually take over. An attractive centre often captures much faster through its hydrogen-like states.", "direct_multiphonon_cross_section_at_300_K_cm²": {"HSE06": "under 1e-24", "DD-r²SCAN": "under 1e-24", "HISS": "under 1e-24", "r²SCAN": "under 1e-24"}, "in_HSE06": {"coupling_eV_per_u½Å": 0.015, "coupling_taken_at": "V_Si–v_Si(-2)", "Sommerfeld_factor_at_300_K": 40.0}}, "agreement_between_methods": {"the_level_lies": {"in the gap's upper half": "HSE06, DD-r²SCAN, HISS and r²SCAN"}, "the_lower_barrier_on_the_curves_is": {"the electron's": "HSE06, DD-r²SCAN, HISS and r²SCAN"}, "the_electron's_capture_is": {"inverted": "HSE06, DD-r²SCAN and HISS", "not inverted": "r²SCAN"}, "the_hole's_capture_is": {"inverted": "HSE06, DD-r²SCAN, HISS and r²SCAN"}, "range_of_λ_among_the_hybrids_as_percent_of_its_mean": 3}, "atoms_in_HSE06": {"orbital_that_takes_the_carrier": "By Löwdin's projections at x = 0.5 and one k-point, which can make like atoms differ, it has 85% on V1 (mostly d), and 1% on the half of the atoms that is furthest from the defect.", "bonds_and_near_distances_that_change_most_Å_from_-2_to_-3": ["C6–V1 2.075 → 2.179", "C5–V1 2.926 → 2.837", "C2–V1 1.944 → 2.012", "C3–V1 1.945 → 2.011", "C1–C7 3.430 → 3.366", "C1–C4 3.352 → 3.301", "Si2–C1 1.830 → 1.789", "Si1–C2 1.907 → 1.867", "C5–C4 3.304 → 3.325"], "shortest_distances_between_a_vacancy's_neighbours_Å": ["C–C 3.30 → 3.32 (3.08 in the perfect crystal)", "C–C 3.31 → 3.32 (3.08 in the perfect crystal)", "C–C 3.35 → 3.30 (3.09 in the perfect crystal)", "C–C 3.35 → 3.36 (3.09 in the perfect crystal)", "C–C 3.35 → 3.37 (3.08 in the perfect crystal)", "C–C 3.43 → 3.37 (3.09 in the perfect crystal)"], "columns": "atom | place at x = 0, in Å from the defect's middle | move to x = 1, in Å | moments at x = 0 and 1, in μB | Bader charges likewise", "nearest_atoms": ["V1 | -0.75 -0.44 1.15 | 0.06 0.03 -0.07 | -0.04 -1.09 | 1.69 1.60", "C1 | 0.77 0.44 0.97 | 0.09 0.04 -0.05 | 0.03 0.13 | -1.98 -2.17", "C2 | -2.40 0.50 0.72 | -0.05 0.01 -0.03 | 0.00 -0.01 | -2.55 -2.68", "C3 | -0.77 -2.33 0.72 | -0.01 -0.04 -0.03 | 0.00 -0.01 | -2.56 -2.69", "C4 | 0.77 2.32 -1.81 | 0.00 0.01 -0.01 | 0.08 0.08 | -2.72 -2.73", "C5 | -0.90 -0.54 -1.77 | -0.02 -0.01 0.02 | 0.03 0.03 | -2.75 -2.75", "C6 | -0.80 -0.46 3.23 | 0.01 0.01 0.03 | 0.00 -0.01 | -2.58 -2.68", "C7 | 2.45 -0.54 -1.85 | 0.00 0.00 0.00 | 0.54 0.54 | -2.30 -2.30", "Si1 | -2.30 0.42 -1.18 | -0.03 0.00 0.01 | 0.01 -0.01 | 2.87 2.87", "Si2 | 2.30 -0.47 1.38 | 0.00 0.01 0.01 | 0.01 0.02 | 2.87 2.88"]}, "curves_in_HSE06": {"columns": "x | Q in u½Å | the cell's energy in eV above its own minimum, of V_Si–v_Si(-2) | of V_Si–v_Si(-3). Brackets mark a point that the curve leaves out, as one charge's electrons are changing their state there or before it, and a dash one that wasn't obtained.", "points": ["-2.78 | -2.71 | 2.613 | –", "-2.08 | -2.03 | 1.413 | –", "-1.39 | -1.36 | 0.614 | (1.047)", "-0.70 | -0.68 | 0.148 | 0.835", "0.00 | 0.00 | 0.000 | 0.284", "0.25 | 0.24 | 0.018 | 0.158", "0.50 | 0.49 | 0.071 | 0.070", "0.75 | 0.73 | 0.157 | 0.017", "1.00 | 0.97 | 0.275 | 0.000", "1.71 | 1.67 | 0.764 | 0.135", "2.50 | 2.44 | (1.010) | 0.590", "3.34 | 3.25 | – | 1.389", "4.24 | 4.13 | – | 2.589"]}, "host_crystal": {"primitive_cell_Å": ["3.0779 0.0000 0.0000", "-1.5390 2.6655 0.0000", "0.0000 0.0000 10.0772"], "supercell_matrix": [[0, 4, 0], [2, -1, -1], [-5, -2, 0]], "nearest_image_Å": 12.3, "means_over_directions_in_r²SCAN": {"optical_permittivity": 6.64, "static_permittivity": 10.0, "mean_longitudinal_optical_phonon_meV": 121}, "masses_of_one_band_and_valley_in_HSE06": {"electron": {"density_of_states": 0.35, "harmonic_mean": 0.34}, "hole": {"density_of_states": 1.6, "harmonic_mean": 0.68}}}, "notes_on_the_results": {"notes_with_values_in_HSE06_unless_they_name_another_method": ["In the search for starts V_Si–v_Si(-2) had another spin within 0.1 eV, so its spin is undecided.", "At the other charge's structure V_Si–v_Si(-2) has a lower electronic state than the one whose values are given: by 0.18 eV in HISS (net spin 1 μB).", "In the search for starts V_Si–v_Si(-3) had another spin within 0.1 eV, so its spin is undecided.", "V_Si–v_Si(-3) has opposed moments, and may be a broken-symmetry stand-in for its true spin state.", "When the lowest V_Si–v_Si(-2) was given an electron, it relaxed to a state 0.09 eV above the lowest V_Si–v_Si(-3)."]}, "run_times": ["HSE06 relaxation and search for lower electronic states in our DFT code, 4 runs (159 atoms): 31 to 35 s each on one H100.", "HSE06 in our DFT code: both charges' relaxations, the points of both curves, and the searches for lower electronic states (159 atoms): 272 s on one H100.", "HSE06 relaxation of the perfect supercell, and band edges in the primitive cell, in our DFT code (160 atoms): 12 s on one H200.", "HSE06 electron–phonon couplings with the band edges in our DFT code (159 atoms): 170 s on one H100.", "DD-r²SCAN in our DFT code: both charges' relaxations, the points of both curves, and the searches for lower electronic states (159 atoms): 305 s on one H100.", "DD-r²SCAN relaxation of the perfect supercell, and band edges in the primitive cell, in our DFT code (160 atoms): 15 s on one H100.", "HISS in our DFT code: both charges' relaxations, the points of both curves, and the searches for lower electronic states (159 atoms): 438 s on one H100.", "HISS relaxation of the perfect supercell, and band edges in the primitive cell, in our DFT code (160 atoms): 33 s on one H200.", "r²SCAN in our DFT code: both charges' relaxations, the points of both curves, and the searches for lower electronic states (159 atoms): 1,266 s on 32 vCPUs (AMD EPYC 9755).", "r²SCAN relaxation of the perfect supercell, and band edges in the primitive cell, in our DFT code (160 atoms): 17 s on 32 vCPUs (AMD EPYC)."]}